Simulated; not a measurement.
{"material": "amorphous Ti₀.₈Ho₀.₂O₁.₁₆N₀.₅ on 4H-SiC", "family": "amorphous insulators on GaN and silicon carbide", "design": {"channel": "4H-SiC", "host": "Ti", "guest": "Ho", "share": 0.2, "nitrogen": 0.3}, "what": "one periodic stack of amorphous Ti₀.₈Ho₀.₂O₁.₁₆N₀.₅ and 4H-SiC(0001), with two interfaces", "formula": "Ho8Ti30C120H24N22O51Si120", "method": "Quenched from the melt with the learned potential PET-MAD, and partly relaxed in r²SCAN (our DFT code) with the channel's inner planes held. The barriers use this stack's line-up, HSE06 edges for the channel, and dielectric-dependent PBE0 edges for the vibrating glass. The channel is two mirrored halves, whose backs are capped with hydrogen and face each other across a gap.", "check_against_measurements": {"summary": "Barriers for holes were compared with 18 photoemission values from three groups, mostly of simple oxides on GaN. A change of insulator within one group's values was 0.63 eV off, against 1.03 eV for predicting no change, but among the metal oxides alone it was hardly better than predicting no change. Barriers for electrons failed the same check (1.6 eV off, no better than no change), and oxynitrides, the interface's own dipole and the other properties are unchecked.", "properties": {"barrier for holes": {"bar": "missed, with an error in a change of 0.63 eV, where 0.5 was allowed and predicting no change gives 1.03", "least_change_taken_as_resolved": "0.65 eV"}}, "failed": {"barrier for electrons": "an error in a change of 1.63 eV, against a bar of 0.50 and 1.60 for predicting no change"}}, "known_limit": "Against 12 measured cases on GaN and SiC, ten of this method's conduction edges were within about 0.8 eV, as often high as low. MgO's was about 3 eV too low, and that of an oxide of Al and Ti 1.5 eV too high. So a change in the barrier for electrons between insulators was no better than predicting none. Where our DFT code holds a lanthanide's 4f shell in the core, it uses pslibrary's PAW files with an added f projector. That projector was set by agreement with VASP, so a repeat in VASP isn't wholly independent.", "caveats": ["The learned potential treated Ho as Y. DFT has Ho with its 4f shell in the core, so the edges leave out any 4f levels.", "By our own rule, a cell is partly crystallised if its cations' strongest Bragg peak is over half a perfect crystal's. Glassy ones have 0.15 to 0.4 of it, and some lie between.", "The hybrid's gaps of these glasses can miss those of real films by about 2 eV either way. Silica's is 9.9 eV against a measured 8.9 (Afanas'ev and Stesmans, 2000), and MgO's barriers on GaN are 2.3 eV for holes and 0.1 for electrons, against a measured 1.2 and 2.8 (Supardan and colleagues, 2019)."], "quench_ps": 13.8, "partly_crystallised": false, "strongest_bragg_peak_of_the_cations": 0.269, "barriers_ev": {"electrons": -0.93, "holes": 1.158}, "r2scan_gap_at_one_k_point_ev": 1.528, "largest_force_left_ev_angstrom": 0.042, "structure_from_learned_potential": {"lattice_angstrom": [[9.228, 5.328, 0.0], [-9.228, 5.328, 0.0], [0.0, 0.0, 43.662]], "sites_fractional": [["Si", 0.9993, 0.5013, 0.6294], ["Si", 0.1645, 0.8329, 0.6279], ["Si", 0.0012, 0.0048, 0.6269], ["Si", 0.1634, 0.3321, 0.6279], ["Si", 0.3335, 0.67, 0.6272], ["Si", 0.3325, 0.1674, 0.6286], ["Si", 0.4978, 0.5, 0.6275], ["Si", 0.6618, 0.8331, 0.6268], ["Si", 0.4988, 0.0007, 0.627], ["Si", 0.664, 0.332, 0.6281], ["Si", 0.8328, 0.6735, 0.6289], ["Si", 0.8307, 0.1655, 0.6283], ["C", 0.1647, 0.6666, 0.6137], ["C", 0.3314, 0.9999, 0.6138], ["C", 0.167, 0.1691, 0.6127], ["C", 0.3304, 0.4994, 0.6136], ["C", 0.4986, 0.8355, 0.6122], ["C", 0.4995, 0.3341, 0.6138], ["C", 0.6651, 0.6674, 0.6131], ["C", 0.8311, 0.9997, 0.6135], ["C", 0.6661, 0.1678, 0.613], ["C", 0.8318, 0.503, 0.6151], ["C", 0.9995, 0.836, 0.6135], ["C", 0.9977, 0.3334, 0.6138], ["Si", 0.1661, 0.6664, 0.5703], ["Si", 0.3328, 0.9999, 0.5703], ["Si", 0.1669, 0.1673, 0.5699], ["Si", 0.3325, 0.4995, 0.5702], ["Si", 0.4998, 0.8338, 0.5696], ["Si", 0.4999, 0.3334, 0.5703], ["Si", 0.6665, 0.6666, 0.57], ["Si", 0.8329, 0.0002, 0.5701], ["Si", 0.6669, 0.1671, 0.57], ["Si", 0.833, 0.5006, 0.5708], ["Si", 0.9998, 0.8336, 0.5702], ["Si", 0.9996, 0.3334, 0.5704], ["C", 0.1667, 0.5, 0.5557], ["C", 0.3333, 0.8333, 0.5557], ["C", 0.1667, 1.0, 0.5557], ["C", 0.3333, 0.3333, 0.5557], ["C", 0.5, 0.6667, 0.5557], ["C", 0.5, 0.1667, 0.5557], ["C", 0.6667, 0.5, 0.5557], ["C", 0.8333, 0.8333, 0.5557], ["C", 0.6667, 1.0, 0.5557], ["C", 0.8333, 0.3333, 0.5557], ["C", 0.0, 0.6667, 0.5557], ["C", 0.0, 0.1667, 0.5557], ["Si", 0.1667, 0.5, 0.5123], ["Si", 0.3333, 0.8333, 0.5123], ["Si", 0.1667, 1.0, 0.5123], ["Si", 0.3333, 0.3333, 0.5123], ["Si", 0.5, 0.6667, 0.5123], ["Si", 0.5, 0.1667, 0.5123], ["Si", 0.6667, 0.5, 0.5123], ["Si", 0.8333, 0.8333, 0.5123], ["Si", 0.6667, 1.0, 0.5123], ["Si", 0.8333, 0.3333, 0.5123], ["Si", 0.0, 0.6667, 0.5123], ["Si", 0.0, 0.1667, 0.5123], ["C", 0.1667, 0.6667, 0.4979], ["C", 0.3333, 0.0, 0.4979], ["C", 0.1667, 0.1667, 0.4979], ["C", 0.3333, 0.5, 0.4979], ["C", 0.5, 0.8333, 0.4979], ["C", 0.5, 0.3333, 0.4979], ["C", 0.6667, 0.6667, 0.4979], ["C", 0.8333, 0.0, 0.4979], ["C", 0.6667, 0.1667, 0.4979], ["C", 0.8333, 0.5, 0.4979], ["C", 0.0, 0.8333, 0.4979], ["C", 0.0, 0.3333, 0.4979], ["Si", 0.1667, 0.6667, 0.4546], ["Si", 0.3333, 0.0, 0.4546], ["Si", 0.1667, 0.1667, 0.4546], ["Si", 0.3333, 0.5, 0.4546], ["Si", 0.5, 0.8333, 0.4546], ["Si", 0.5, 0.3333, 0.4546], ["Si", 0.6667, 0.6667, 0.4546], ["Si", 0.8333, 0.0, 0.4546], ["Si", 0.6667, 0.1667, 0.4546], ["Si", 0.8333, 0.5, 0.4546], ["Si", 0.0, 0.8333, 0.4546], ["Si", 0.0, 0.3333, 0.4546], ["C", 1.0, 0.5, 0.4403], ["C", 0.1667, 0.8333, 0.4403], ["C", 0.0, 0.0, 0.4403], ["C", 0.1667, 0.3333, 0.4403], ["C", 0.3333, 0.6667, 0.4403], ["C", 0.3333, 0.1667, 0.4403], ["C", 0.5, 0.5, 0.4403], ["C", 0.6667, 0.8333, 0.4403], ["C", 0.5, 1.0, 0.4403], ["C", 0.6667, 0.3333, 0.4403], ["C", 0.8333, 0.6667, 0.4403], ["C", 0.8333, 0.1667, 0.4403], ["Si", 1.0, 0.5, 0.397], ["Si", 0.1667, 0.8333, 0.397], ["Si", 0.0, 0.0, 0.397], ["Si", 0.1667, 0.3333, 0.397], ["Si", 0.3333, 0.6667, 0.397], ["Si", 0.3333, 0.1667, 0.397], ["Si", 0.5, 0.5, 0.397], ["Si", 0.6667, 0.8333, 0.397], ["Si", 0.5, 1.0, 0.397], ["Si", 0.6667, 0.3333, 0.397], ["Si", 0.8333, 0.6667, 0.397], ["Si", 0.8333, 0.1667, 0.397], ["C", 0.1667, 0.6667, 0.3825], ["C", 0.3333, 0.0, 0.3825], ["C", 0.1667, 0.1667, 0.3825], ["C", 0.3333, 0.5, 0.3825], ["C", 0.5, 0.8333, 0.3825], ["C", 0.5, 0.3333, 0.3825], ["C", 0.6667, 0.6667, 0.3825], ["C", 0.8333, 0.0, 0.3825], ["C", 0.6667, 0.1667, 0.3825], ["C", 0.8333, 0.5, 0.3825], ["C", 0.0, 0.8333, 0.3825], ["C", 0.0, 0.3333, 0.3825], ["H", 0.1667, 0.6667, 0.358], ["H", 0.3333, 0.0, 0.358], ["H", 0.1667, 0.1667, 0.358], ["H", 0.3333, 0.5, 0.358], ["H", 0.5, 0.8333, 0.358], ["H", 0.5, 0.3333, 0.358], ["H", 0.6667, 0.6667, 0.358], ["H", 0.8333, 0.0, 0.358], ["H", 0.6667, 0.1667, 0.358], ["H", 0.8333, 0.5, 0.358], ["H", 0.0, 0.8333, 0.358], ["H", 0.0, 0.3333, 0.358], ["Si", 0.0037, 0.5056, 0.9989], ["Si", 0.1664, 0.8364, 0.9992], ["Si", 0.0008, 0.0057, 0.0003], ["Si", 0.1678, 0.3374, 0.9998], ["Si", 0.3378, 0.6679, 0.9984], ["Si", 0.3331, 0.1676, 0.9997], ["Si", 0.5014, 0.501, 0.0002], ["Si", 0.6682, 0.8337, 0.0011], ["Si", 0.4985, 0.0004, 0.9989], ["Si", 0.6681, 0.333, 0.0001], ["Si", 0.8317, 0.6669, 0.0017], ["Si", 0.8345, 0.1719, 0.0002], ["C", 0.1708, 0.6706, 0.013], ["C", 0.332, 0.0, 0.0145], ["C", 0.1668, 0.1701, 0.0143], ["C", 0.3347, 0.5018, 0.0141], ["C", 0.5009, 0.8341, 0.0137], ["C", 0.5012, 0.3342, 0.0143], ["C", 0.6668, 0.6674, 0.0157], ["C", 0.8337, 0.0035, 0.0144], ["C", 0.666, 0.1662, 0.0143], ["C", 0.8358, 0.502, 0.0146], ["C", 0.9997, 0.8362, 0.0139], ["C", 0.0017, 0.3381, 0.0144], ["Si", 0.1677, 0.6675, 0.057], ["Si", 0.333, 0.9998, 0.0574], ["Si", 0.1667, 0.1674, 0.0575], ["Si", 0.3335, 0.5003, 0.0574], ["Si", 0.4996, 0.8332, 0.0573], ["Si", 0.5002, 0.3333, 0.0574], ["Si", 0.6664, 0.6664, 0.0582], ["Si", 0.8334, 0.0009, 0.0577], ["Si", 0.6663, 0.1664, 0.0575], ["Si", 0.8338, 0.5, 0.0577], ["Si", 0.0003, 0.8341, 0.0576], ["Si", 0.0003, 0.3344, 0.0575], ["C", 0.1667, 0.5, 0.072], ["C", 0.3333, 0.8333, 0.072], ["C", 0.1667, 1.0, 0.072], ["C", 0.3333, 0.3333, 0.072], ["C", 0.5, 0.6667, 0.072], ["C", 0.5, 0.1667, 0.072], ["C", 0.6667, 0.5, 0.072], ["C", 0.8333, 0.8333, 0.072], ["C", 0.6667, 1.0, 0.072], ["C", 0.8333, 0.3333, 0.072], ["C", 0.0, 0.6667, 0.072], ["C", 0.0, 0.1667, 0.072], ["Si", 0.1667, 0.5, 0.1153], ["Si", 0.3333, 0.8333, 0.1153], ["Si", 0.1667, 1.0, 0.1153], ["Si", 0.3333, 0.3333, 0.1153], ["Si", 0.5, 0.6667, 0.1153], ["Si", 0.5, 0.1667, 0.1153], ["Si", 0.6667, 0.5, 0.1153], ["Si", 0.8333, 0.8333, 0.1153], ["Si", 0.6667, 1.0, 0.1153], ["Si", 0.8333, 0.3333, 0.1153], ["Si", 0.0, 0.6667, 0.1153], ["Si", 0.0, 0.1667, 0.1153], ["C", 0.1667, 0.6667, 0.1298], ["C", 0.3333, 0.0, 0.1298], ["C", 0.1667, 0.1667, 0.1298], ["C", 0.3333, 0.5, 0.1298], ["C", 0.5, 0.8333, 0.1298], ["C", 0.5, 0.3333, 0.1298], ["C", 0.6667, 0.6667, 0.1298], ["C", 0.8333, 0.0, 0.1298], ["C", 0.6667, 0.1667, 0.1298], ["C", 0.8333, 0.5, 0.1298], ["C", 0.0, 0.8333, 0.1298], ["C", 0.0, 0.3333, 0.1298], ["Si", 0.1667, 0.6667, 0.173], ["Si", 0.3333, 0.0, 0.173], ["Si", 0.1667, 0.1667, 0.173], ["Si", 0.3333, 0.5, 0.173], ["Si", 0.5, 0.8333, 0.173], ["Si", 0.5, 0.3333, 0.173], ["Si", 0.6667, 0.6667, 0.173], ["Si", 0.8333, 0.0, 0.173], ["Si", 0.6667, 0.1667, 0.173], ["Si", 0.8333, 0.5, 0.173], ["Si", 0.0, 0.8333, 0.173], ["Si", 0.0, 0.3333, 0.173], ["C", 1.0, 0.5, 0.1873], ["C", 0.1667, 0.8333, 0.1873], ["C", 0.0, 0.0, 0.1873], ["C", 0.1667, 0.3333, 0.1873], ["C", 0.3333, 0.6667, 0.1873], ["C", 0.3333, 0.1667, 0.1873], ["C", 0.5, 0.5, 0.1873], ["C", 0.6667, 0.8333, 0.1873], ["C", 0.5, 1.0, 0.1873], ["C", 0.6667, 0.3333, 0.1873], ["C", 0.8333, 0.6667, 0.1873], ["C", 0.8333, 0.1667, 0.1873], ["Si", 1.0, 0.5, 0.2307], ["Si", 0.1667, 0.8333, 0.2307], ["Si", 0.0, 0.0, 0.2307], ["Si", 0.1667, 0.3333, 0.2307], ["Si", 0.3333, 0.6667, 0.2307], ["Si", 0.3333, 0.1667, 0.2307], ["Si", 0.5, 0.5, 0.2307], ["Si", 0.6667, 0.8333, 0.2307], ["Si", 0.5, 1.0, 0.2307], ["Si", 0.6667, 0.3333, 0.2307], ["Si", 0.8333, 0.6667, 0.2307], ["Si", 0.8333, 0.1667, 0.2307], ["C", 0.1667, 0.6667, 0.2451], ["C", 0.3333, 0.0, 0.2451], ["C", 0.1667, 0.1667, 0.2451], ["C", 0.3333, 0.5, 0.2451], ["C", 0.5, 0.8333, 0.2451], ["C", 0.5, 0.3333, 0.2451], ["C", 0.6667, 0.6667, 0.2451], ["C", 0.8333, 0.0, 0.2451], ["C", 0.6667, 0.1667, 0.2451], ["C", 0.8333, 0.5, 0.2451], ["C", 0.0, 0.8333, 0.2451], ["C", 0.0, 0.3333, 0.2451], ["H", 0.1667, 0.6667, 0.2696], ["H", 0.3333, 0.0, 0.2696], ["H", 0.1667, 0.1667, 0.2696], ["H", 0.3333, 0.5, 0.2696], ["H", 0.5, 0.8333, 0.2696], ["H", 0.5, 0.3333, 0.2696], ["H", 0.6667, 0.6667, 0.2696], ["H", 0.8333, 0.0, 0.2696], ["H", 0.6667, 0.1667, 0.2696], ["H", 0.8333, 0.5, 0.2696], ["H", 0.0, 0.8333, 0.2696], ["H", 0.0, 0.3333, 0.2696], ["O", 0.6119, 0.5395, 0.9047], ["N", 0.0164, 0.3392, 0.9111], ["N", 0.7479, 0.0244, 0.8575], ["Ho", 0.11, 0.0904, 0.7582], ["Ti", 0.9801, 0.8202, 0.8343], ["Ti", 0.1353, 0.8243, 0.7063], ["O", 0.9918, 0.9731, 0.8019], ["N", 0.3375, 0.8915, 0.787], ["Ti", 0.1723, 0.7083, 0.8611], ["Ho", 0.0061, 0.3787, 0.8069], ["Ti", 0.6572, 0.1526, 0.6879], ["O", 0.1014, 0.9754, 0.7147], ["N", 0.0122, 0.519, 0.9589], ["O", 0.0446, 0.2636, 0.8491], ["O", 0.4978, 0.511, 0.665], ["N", 0.5347, 0.1263, 0.8339], ["O", 0.382, 0.7933, 0.8504], ["O", 0.3547, 0.6841, 0.6638], ["O", 0.8954, 0.0338, 0.9108], ["Ti", 0.4625, 0.9216, 0.7512], ["Ti", 0.6773, 0.3293, 0.8205], ["O", 0.8343, 0.3179, 0.8444], ["N", 0.9973, 0.4945, 0.6688], ["Ho", 0.7577, 0.9164, 0.7888], ["Ho", 0.3814, 0.3751, 0.8811], ["Ti", 0.185, 0.167, 0.6878], ["O", 0.1492, 0.2698, 0.7926], ["O", 0.6742, 0.8236, 0.9637], ["O", 0.0268, 0.3085, 0.7319], ["O", 0.8474, 0.1931, 0.9627], ["N", 0.1574, 0.6822, 0.9062], ["Ti", 0.184, 0.5263, 0.9274], ["Ti", 0.3607, 0.3297, 0.8019], ["Ti", 0.061, 0.1983, 0.9308], ["Ti", 0.8842, 0.2277, 0.8734], ["O", 0.4213, 0.4927, 0.8341], ["N", 0.9946, 0.6789, 0.7329], ["O", 0.819, 0.3171, 0.7138], ["Ti", 0.986, 0.3387, 0.688], ["O", 0.1644, 0.3426, 0.9622], ["Ho", 0.3661, 0.6624, 0.807], ["O", 0.9904, 0.0121, 0.9624], ["O", 0.6951, 0.4936, 0.74], ["O", 0.1561, 0.8234, 0.6654], ["O", 0.1949, 0.2091, 0.9075], ["O", 0.5955, 0.7658, 0.8212], ["N", 0.6524, 0.4134, 0.8565], ["Ti", 0.4789, 0.6452, 0.6875], ["O", 0.8201, 0.1624, 0.7839], ["N", 0.326, 0.1726, 0.6672], ["O", 0.7404, 0.2377, 0.9014], ["Ti", 0.6231, 0.6074, 0.8224], ["N", 0.3473, 0.5456, 0.9072], ["N", 0.7741, 0.7214, 0.8514], ["N", 0.1708, 0.5619, 0.7718], ["O", 0.6693, 0.7961, 0.9082], ["Ti", 0.5879, 0.5826, 0.7513], ["Ti", 0.2367, 0.4399, 0.7459], ["O", 0.9708, 0.6575, 0.8587], ["Ti", 0.6652, 0.4901, 0.9426], ["N", 0.7379, 0.683, 0.7832], ["O", 0.8245, 0.6647, 0.9634], ["N", 0.6215, 0.0699, 0.7291], ["Ti", 0.5834, 0.2222, 0.8804], ["Ti", 0.8494, 0.3399, 0.938], ["Ti", 0.5026, 0.6484, 0.9326], ["O", 0.9229, 0.7859, 0.9132], ["N", 0.4033, 0.496, 0.7724], ["O", 0.6507, 0.823, 0.6644], ["Ti", 0.0164, 0.6794, 0.9328], ["Ti", 0.3364, 0.035, 0.8151], ["O", 0.2418, 0.2664, 0.7264], ["O", 0.4685, 0.243, 0.9056], ["O", 0.1939, 0.8872, 0.8412], ["O", 0.0053, 0.0184, 0.6644], ["Ti", 0.8524, 0.5972, 0.7692], ["N", 0.5184, 0.514, 0.9609], ["N", 0.825, 0.1647, 0.6686], ["O", 0.1535, 0.8333, 0.9609], ["O", 0.32, 0.1442, 0.7821], ["O", 0.4872, 0.996, 0.9621], ["O", 0.8311, 0.4359, 0.7912], ["O", 0.1524, 0.5651, 0.8369], ["O", 0.2875, 0.8307, 0.7282], ["Ti", 0.809, 0.9029, 0.8746], ["O", 0.6603, 0.3203, 0.6663], ["O", 0.3186, 0.5529, 0.7147], ["N", 0.6869, 0.3424, 0.961], ["O", 0.5345, 0.8193, 0.7671], ["Ho", 0.813, 0.5108, 0.6965], ["O", 0.3244, 0.1585, 0.9632], ["Ti", 0.8248, 0.171, 0.743], ["Ti", 0.5433, 0.965, 0.8556], ["Ho", 0.8256, 0.8752, 0.6971], ["O", 0.1451, 0.3151, 0.6664], ["O", 0.0209, 0.7302, 0.7933], ["Ti", 0.0935, 0.1324, 0.8331], ["O", 0.4868, 0.0158, 0.89], ["O", 0.8357, 0.69, 0.6667], ["O", 0.5116, 0.0131, 0.6644], ["O", 0.841, 0.5123, 0.9147], ["O", 0.3476, 0.6577, 0.9603], ["O", 0.5666, 0.3998, 0.8011], ["N", 0.6213, 0.7015, 0.7189], ["Ho", 0.3473, 0.0204, 0.9324], ["Ti", 0.8356, 0.8672, 0.9363], ["N", 0.001, 0.9695, 0.8597], ["Ti", 0.1591, 0.7262, 0.7661], ["Ti", 0.7821, 0.5808, 0.8787], ["N", 0.2889, 0.1996, 0.8382], ["O", 0.8667, 0.0138, 0.7407]]}, "structure_after_r2scan": {"lattice_angstrom": [[9.228, 5.328, 0.0], [-9.228, 5.328, 0.0], [0.0, 0.0, 43.662]], "sites_fractional": [["Si", 0.9986, 0.4992, 0.6298], ["Si", 0.1658, 0.8309, 0.6274], ["Si", 0.0011, 0.0016, 0.6265], ["Si", 0.1631, 0.3295, 0.628], ["Si", 0.3349, 0.6668, 0.6278], ["Si", 0.3317, 0.1652, 0.6284], ["Si", 0.4985, 0.4971, 0.6266], ["Si", 0.6627, 0.8303, 0.627], ["Si", 0.4985, 0.9981, 0.627], ["Si", 0.6631, 0.3283, 0.6278], ["Si", 0.8339, 0.6699, 0.6286], ["Si", 0.8302, 0.1625, 0.6278], ["C", 0.1658, 0.6641, 0.6141], ["C", 0.3319, 0.9984, 0.6137], ["C", 0.1665, 0.167, 0.6127], ["C", 0.3305, 0.4968, 0.6137], ["C", 0.4991, 0.8329, 0.6127], ["C", 0.4991, 0.331, 0.6135], ["C", 0.666, 0.6653, 0.6132], ["C", 0.8313, 0.9972, 0.6134], ["C", 0.6657, 0.165, 0.6128], ["C", 0.8314, 0.4998, 0.615], ["C", 0.0001, 0.8335, 0.6134], ["C", 0.9979, 0.3318, 0.6141], ["Si", 0.1664, 0.6658, 0.5705], ["Si", 0.3329, 0.9997, 0.5702], ["Si", 0.1669, 0.167, 0.5698], ["Si", 0.3322, 0.499, 0.5702], ["Si", 0.4998, 0.8333, 0.5698], ["Si", 0.4998, 0.3327, 0.5701], ["Si", 0.6669, 0.6664, 0.57], ["Si", 0.8327, 0.9995, 0.57], ["Si", 0.6667, 0.1665, 0.5699], ["Si", 0.8329, 0.5, 0.5708], ["Si", 0.9999, 0.8332, 0.5701], ["Si", 0.9996, 0.3332, 0.5704], ["C", 0.1667, 0.5, 0.5557], ["C", 0.3333, 0.8333, 0.5557], ["C", 0.1667, 1.0, 0.5557], ["C", 0.3333, 0.3333, 0.5557], ["C", 0.5, 0.6667, 0.5557], ["C", 0.5, 0.1667, 0.5557], ["C", 0.6667, 0.5, 0.5557], ["C", 0.8333, 0.8333, 0.5557], ["C", 0.6667, 1.0, 0.5557], ["C", 0.8333, 0.3333, 0.5557], ["C", 0.0, 0.6667, 0.5557], ["C", 0.0, 0.1667, 0.5557], ["Si", 0.1667, 0.5, 0.5123], ["Si", 0.3333, 0.8333, 0.5123], ["Si", 0.1667, 1.0, 0.5123], ["Si", 0.3333, 0.3333, 0.5123], ["Si", 0.5, 0.6667, 0.5123], ["Si", 0.5, 0.1667, 0.5123], ["Si", 0.6667, 0.5, 0.5123], ["Si", 0.8333, 0.8333, 0.5123], ["Si", 0.6667, 1.0, 0.5123], ["Si", 0.8333, 0.3333, 0.5123], ["Si", 0.0, 0.6667, 0.5123], ["Si", 0.0, 0.1667, 0.5123], ["C", 0.1667, 0.6667, 0.4979], ["C", 0.3333, 0.0, 0.4979], ["C", 0.1667, 0.1667, 0.4979], ["C", 0.3333, 0.5, 0.4979], ["C", 0.5, 0.8333, 0.4979], ["C", 0.5, 0.3333, 0.4979], ["C", 0.6667, 0.6667, 0.4979], ["C", 0.8333, 0.0, 0.4979], ["C", 0.6667, 0.1667, 0.4979], ["C", 0.8333, 0.5, 0.4979], ["C", 0.0, 0.8333, 0.4979], ["C", 0.0, 0.3333, 0.4979], ["Si", 0.1667, 0.6667, 0.4546], ["Si", 0.3333, 0.0, 0.4546], ["Si", 0.1667, 0.1667, 0.4546], ["Si", 0.3333, 0.5, 0.4546], ["Si", 0.5, 0.8333, 0.4546], ["Si", 0.5, 0.3333, 0.4546], ["Si", 0.6667, 0.6667, 0.4546], ["Si", 0.8333, 0.0, 0.4546], ["Si", 0.6667, 0.1667, 0.4546], ["Si", 0.8333, 0.5, 0.4546], ["Si", 0.0, 0.8333, 0.4546], ["Si", 0.0, 0.3333, 0.4546], ["C", 1.0, 0.5, 0.4403], ["C", 0.1667, 0.8333, 0.4403], ["C", 0.0, 0.0, 0.4403], ["C", 0.1667, 0.3333, 0.4403], ["C", 0.3333, 0.6667, 0.4403], ["C", 0.3333, 0.1667, 0.4403], ["C", 0.5, 0.5, 0.4403], ["C", 0.6667, 0.8333, 0.4403], ["C", 0.5, 1.0, 0.4403], ["C", 0.6667, 0.3333, 0.4403], ["C", 0.8333, 0.6667, 0.4403], ["C", 0.8333, 0.1667, 0.4403], ["Si", 1.0, 0.5, 0.397], ["Si", 0.1667, 0.8333, 0.397], ["Si", 0.0, 0.0, 0.397], ["Si", 0.1667, 0.3333, 0.397], ["Si", 0.3333, 0.6667, 0.397], ["Si", 0.3333, 0.1667, 0.397], ["Si", 0.5, 0.5, 0.397], ["Si", 0.6667, 0.8333, 0.397], ["Si", 0.5, 1.0, 0.397], ["Si", 0.6667, 0.3333, 0.397], ["Si", 0.8333, 0.6667, 0.397], ["Si", 0.8333, 0.1667, 0.397], ["C", 0.1667, 0.6667, 0.3825], ["C", 0.3333, 0.0, 0.3825], ["C", 0.1667, 0.1667, 0.3825], ["C", 0.3333, 0.5, 0.3825], ["C", 0.5, 0.8333, 0.3825], ["C", 0.5, 0.3333, 0.3825], ["C", 0.6667, 0.6667, 0.3825], ["C", 0.8333, 0.0, 0.3825], ["C", 0.6667, 0.1667, 0.3825], ["C", 0.8333, 0.5, 0.3825], ["C", 0.0, 0.8333, 0.3825], ["C", 0.0, 0.3333, 0.3825], ["H", 0.1667, 0.6667, 0.358], ["H", 0.3333, 0.0, 0.358], ["H", 0.1667, 0.1667, 0.358], ["H", 0.3333, 0.5, 0.358], ["H", 0.5, 0.8333, 0.358], ["H", 0.5, 0.3333, 0.358], ["H", 0.6667, 0.6667, 0.358], ["H", 0.8333, 0.0, 0.358], ["H", 0.6667, 0.1667, 0.358], ["H", 0.8333, 0.5, 0.358], ["H", 0.0, 0.8333, 0.358], ["H", 0.0, 0.3333, 0.358], ["Si", 0.0033, 0.503, 0.9988], ["Si", 0.1669, 0.8343, 0.9995], ["Si", 0.0009, 0.0042, 0.0008], ["Si", 0.1673, 0.3358, 0.9996], ["Si", 0.3372, 0.667, 0.9992], ["Si", 0.3333, 0.1651, 0.9991], ["Si", 0.5024, 0.5007, 1.0], ["Si", 0.6686, 0.8336, 0.0013], ["Si", 0.4995, 0.9991, 0.9991], ["Si", 0.6678, 0.3322, 0.9998], ["Si", 0.8324, 0.6669, 0.0018], ["Si", 0.8344, 0.1702, 0.0003], ["C", 0.1701, 0.6687, 0.0132], ["C", 0.3328, 0.9989, 0.0143], ["C", 0.1679, 0.1692, 0.0138], ["C", 0.3346, 0.5003, 0.0139], ["C", 0.5012, 0.8333, 0.0139], ["C", 0.5006, 0.3328, 0.0138], ["C", 0.6673, 0.667, 0.0156], ["C", 0.834, 0.0027, 0.0145], ["C", 0.6663, 0.1657, 0.0142], ["C", 0.8356, 0.5011, 0.0143], ["C", 0.0006, 0.8354, 0.0139], ["C", 0.0017, 0.3362, 0.0143], ["Si", 0.1675, 0.6669, 0.0571], ["Si", 0.3331, 0.9995, 0.0573], ["Si", 0.1669, 0.1673, 0.0574], ["Si", 0.3335, 0.4998, 0.0574], ["Si", 0.4998, 0.8331, 0.0574], ["Si", 0.5, 0.333, 0.0572], ["Si", 0.6664, 0.6662, 0.0582], ["Si", 0.8333, 0.0007, 0.0578], ["Si", 0.6663, 0.1664, 0.0574], ["Si", 0.8337, 0.4998, 0.0575], ["Si", 0.0004, 0.8339, 0.0576], ["Si", 0.0003, 0.3341, 0.0575], ["C", 0.1667, 0.5, 0.072], ["C", 0.3333, 0.8333, 0.072], ["C", 0.1667, 1.0, 0.072], ["C", 0.3333, 0.3333, 0.072], ["C", 0.5, 0.6667, 0.072], ["C", 0.5, 0.1667, 0.072], ["C", 0.6667, 0.5, 0.072], ["C", 0.8333, 0.8333, 0.072], ["C", 0.6667, 1.0, 0.072], ["C", 0.8333, 0.3333, 0.072], ["C", 0.0, 0.6667, 0.072], ["C", 0.0, 0.1667, 0.072], ["Si", 0.1667, 0.5, 0.1153], ["Si", 0.3333, 0.8333, 0.1153], ["Si", 0.1667, 1.0, 0.1153], ["Si", 0.3333, 0.3333, 0.1153], ["Si", 0.5, 0.6667, 0.1153], ["Si", 0.5, 0.1667, 0.1153], ["Si", 0.6667, 0.5, 0.1153], ["Si", 0.8333, 0.8333, 0.1153], ["Si", 0.6667, 1.0, 0.1153], ["Si", 0.8333, 0.3333, 0.1153], ["Si", 0.0, 0.6667, 0.1153], ["Si", 0.0, 0.1667, 0.1153], ["C", 0.1667, 0.6667, 0.1298], ["C", 0.3333, 0.0, 0.1298], ["C", 0.1667, 0.1667, 0.1298], ["C", 0.3333, 0.5, 0.1298], ["C", 0.5, 0.8333, 0.1298], ["C", 0.5, 0.3333, 0.1298], ["C", 0.6667, 0.6667, 0.1298], ["C", 0.8333, 0.0, 0.1298], ["C", 0.6667, 0.1667, 0.1298], ["C", 0.8333, 0.5, 0.1298], ["C", 0.0, 0.8333, 0.1298], ["C", 0.0, 0.3333, 0.1298], ["Si", 0.1667, 0.6667, 0.173], ["Si", 0.3333, 0.0, 0.173], ["Si", 0.1667, 0.1667, 0.173], ["Si", 0.3333, 0.5, 0.173], ["Si", 0.5, 0.8333, 0.173], ["Si", 0.5, 0.3333, 0.173], ["Si", 0.6667, 0.6667, 0.173], ["Si", 0.8333, 0.0, 0.173], ["Si", 0.6667, 0.1667, 0.173], ["Si", 0.8333, 0.5, 0.173], ["Si", 0.0, 0.8333, 0.173], ["Si", 0.0, 0.3333, 0.173], ["C", 1.0, 0.5, 0.1873], ["C", 0.1667, 0.8333, 0.1873], ["C", 0.0, 0.0, 0.1873], ["C", 0.1667, 0.3333, 0.1873], ["C", 0.3333, 0.6667, 0.1873], ["C", 0.3333, 0.1667, 0.1873], ["C", 0.5, 0.5, 0.1873], ["C", 0.6667, 0.8333, 0.1873], ["C", 0.5, 1.0, 0.1873], ["C", 0.6667, 0.3333, 0.1873], ["C", 0.8333, 0.6667, 0.1873], ["C", 0.8333, 0.1667, 0.1873], ["Si", 1.0, 0.5, 0.2307], ["Si", 0.1667, 0.8333, 0.2307], ["Si", 0.0, 0.0, 0.2307], ["Si", 0.1667, 0.3333, 0.2307], ["Si", 0.3333, 0.6667, 0.2307], ["Si", 0.3333, 0.1667, 0.2307], ["Si", 0.5, 0.5, 0.2307], ["Si", 0.6667, 0.8333, 0.2307], ["Si", 0.5, 1.0, 0.2307], ["Si", 0.6667, 0.3333, 0.2307], ["Si", 0.8333, 0.6667, 0.2307], ["Si", 0.8333, 0.1667, 0.2307], ["C", 0.1667, 0.6667, 0.2451], ["C", 0.3333, 0.0, 0.2451], ["C", 0.1667, 0.1667, 0.2451], ["C", 0.3333, 0.5, 0.2451], ["C", 0.5, 0.8333, 0.2451], ["C", 0.5, 0.3333, 0.2451], ["C", 0.6667, 0.6667, 0.2451], ["C", 0.8333, 0.0, 0.2451], ["C", 0.6667, 0.1667, 0.2451], ["C", 0.8333, 0.5, 0.2451], ["C", 0.0, 0.8333, 0.2451], ["C", 0.0, 0.3333, 0.2451], ["H", 0.1667, 0.6667, 0.2696], ["H", 0.3333, 0.0, 0.2696], ["H", 0.1667, 0.1667, 0.2696], ["H", 0.3333, 0.5, 0.2696], ["H", 0.5, 0.8333, 0.2696], ["H", 0.5, 0.3333, 0.2696], ["H", 0.6667, 0.6667, 0.2696], ["H", 0.8333, 0.0, 0.2696], ["H", 0.6667, 0.1667, 0.2696], ["H", 0.8333, 0.5, 0.2696], ["H", 0.0, 0.8333, 0.2696], ["H", 0.0, 0.3333, 0.2696], ["O", 0.6089, 0.4976, 0.9021], ["N", 0.0124, 0.329, 0.9108], ["N", 0.7474, 0.9982, 0.8582], ["Ho", 0.1118, 0.0628, 0.7587], ["Ti", 0.9773, 0.7969, 0.8335], ["Ti", 0.1265, 0.799, 0.7052], ["O", 0.9849, 0.949, 0.8017], ["N", 0.3408, 0.8588, 0.786], ["Ti", 0.1704, 0.6849, 0.861], ["Ho", 0.0071, 0.3547, 0.8071], ["Ti", 0.6576, 0.1445, 0.6878], ["O", 0.096, 0.9514, 0.7143], ["N", 0.0111, 0.511, 0.9586], ["O", 0.0424, 0.2412, 0.8498], ["O", 0.5009, 0.5027, 0.6643], ["N", 0.5331, 0.0949, 0.8331], ["O", 0.3791, 0.7668, 0.8503], ["O", 0.3579, 0.6732, 0.6646], ["O", 0.8924, 0.0211, 0.9104], ["Ti", 0.4635, 0.893, 0.7486], ["Ti", 0.6778, 0.2992, 0.8188], ["O", 0.8339, 0.2871, 0.8427], ["N", 0.9925, 0.4919, 0.6695], ["Ho", 0.7594, 0.8992, 0.7867], ["Ho", 0.3766, 0.3597, 0.8824], ["Ti", 0.1804, 0.1573, 0.6876], ["O", 0.1469, 0.2424, 0.793], ["O", 0.6747, 0.8249, 0.9637], ["O", 0.0247, 0.3, 0.7306], ["O", 0.8444, 0.1892, 0.9625], ["N", 0.1588, 0.6696, 0.906], ["Ti", 0.1805, 0.5096, 0.9283], ["Ti", 0.3634, 0.3082, 0.8036], ["Ti", 0.0545, 0.1866, 0.9314], ["Ti", 0.8801, 0.2043, 0.8742], ["O", 0.4253, 0.4772, 0.835], ["N", 0.9851, 0.6537, 0.7328], ["O", 0.8115, 0.3043, 0.7137], ["Ti", 0.9822, 0.3342, 0.6879], ["O", 0.1626, 0.3402, 0.9617], ["Ho", 0.3626, 0.6417, 0.8069], ["O", 0.9901, 0.0088, 0.9626], ["O", 0.6849, 0.4678, 0.7411], ["O", 0.1613, 0.8221, 0.6649], ["O", 0.1881, 0.2, 0.9079], ["O", 0.5952, 0.7539, 0.8197], ["N", 0.6571, 0.3789, 0.8554], ["Ti", 0.4884, 0.6375, 0.687], ["O", 0.8218, 0.1424, 0.7832], ["N", 0.3234, 0.1694, 0.6674], ["O", 0.7387, 0.2272, 0.9002], ["Ti", 0.6207, 0.5955, 0.8214], ["N", 0.3487, 0.5363, 0.9089], ["N", 0.7695, 0.6937, 0.851], ["N", 0.1709, 0.5389, 0.7712], ["O", 0.6739, 0.7667, 0.9093], ["Ti", 0.5843, 0.5659, 0.7506], ["Ti", 0.2406, 0.4197, 0.7462], ["O", 0.9703, 0.6351, 0.8577], ["Ti", 0.6714, 0.4914, 0.9418], ["N", 0.7352, 0.664, 0.7824], ["O", 0.8269, 0.667, 0.9633], ["N", 0.6227, 0.0481, 0.7287], ["Ti", 0.5712, 0.1923, 0.8792], ["Ti", 0.8464, 0.3325, 0.9373], ["Ti", 0.4971, 0.65, 0.9356], ["O", 0.9385, 0.7891, 0.9146], ["N", 0.4015, 0.4729, 0.7742], ["O", 0.6563, 0.8189, 0.6649], ["Ti", 0.023, 0.6746, 0.9325], ["Ti", 0.3378, 0.9976, 0.8131], ["O", 0.2324, 0.2428, 0.728], ["O", 0.4434, 0.2038, 0.9016], ["O", 0.1928, 0.8628, 0.8394], ["O", 0.005, 0.0134, 0.6642], ["Ti", 0.8466, 0.5732, 0.7687], ["N", 0.522, 0.5153, 0.9603], ["N", 0.8249, 0.1613, 0.6681], ["O", 0.1566, 0.8275, 0.9611], ["O", 0.3137, 0.1118, 0.7836], ["O", 0.4909, 0.9929, 0.9623], ["O", 0.8326, 0.4134, 0.7907], ["O", 0.152, 0.5415, 0.8362], ["O", 0.2793, 0.8087, 0.7276], ["Ti", 0.8111, 0.8792, 0.8753], ["O", 0.6579, 0.313, 0.666], ["O", 0.34, 0.5383, 0.7165], ["N", 0.6848, 0.3412, 0.9601], ["O", 0.5361, 0.7891, 0.7636], ["Ho", 0.798, 0.4975, 0.6966], ["O", 0.3262, 0.1512, 0.9625], ["Ti", 0.8289, 0.156, 0.7422], ["Ti", 0.5428, 0.9372, 0.8556], ["Ho", 0.8338, 0.8639, 0.6964], ["O", 0.1426, 0.3094, 0.6666], ["O", 0.0191, 0.7058, 0.7922], ["Ti", 0.0934, 0.1142, 0.8333], ["O", 0.492, 0.9894, 0.8904], ["O", 0.8411, 0.684, 0.6667], ["O", 0.5102, 0.0079, 0.6645], ["O", 0.8475, 0.5088, 0.9148], ["O", 0.346, 0.6562, 0.9609], ["O", 0.5636, 0.371, 0.8015], ["N", 0.6386, 0.6801, 0.7167], ["Ho", 0.3464, 0.0071, 0.9331], ["Ti", 0.839, 0.8569, 0.9373], ["N", 0.9999, 0.9438, 0.8592], ["Ti", 0.1549, 0.7, 0.7651], ["Ti", 0.7774, 0.5463, 0.8767], ["N", 0.287, 0.1879, 0.8398], ["O", 0.8728, 0.9992, 0.7402]]}, "definitions": "The barrier for holes is the channel's valence edge less the insulator's, and that for electrons is the insulator's conduction edge less the channel's. By our own rule, the glass's valence edge passes over one filled level for every 20 anions, which in oxides usually puts it 0.2 to 0.7 eV under the highest, and with nitrogen can put it further. Its conduction edge passes over up to as many empty levels that are spread over fewer than ten atoms.", "run_times": ["r²SCAN and HSE06 on the channel's crystal in our DFT code (8 atoms): 8 s on 16 vCPUs (Intel Xeon).", "melt, quench and vibrations of the glass with PET-MAD, 6 runs (106 atoms): 894 to 1,368 s each on 4 vCPUs (AMD EPYC, Intel Xeon).", "r²SCAN relaxation of the glass in our DFT code, 6 runs (106 atoms): 441 to 1,061 s each on 16 vCPUs (AMD EPYC, Intel Xeon).", "levels of the glass in our DFT code, once with HSE06 and twice with dielectric-dependent PBE0, 6 runs (106 atoms): 370 to 602 s each on 16 vCPUs (AMD EPYC, Intel Xeon).", "melt and quench of the insulator on the channel with PET-MAD, 10 runs (279 atoms): 581 to 1,340 s each on 16 vCPUs (AMD EPYC, Intel Xeon).", "r²SCAN relaxation of the stack in our DFT code, 10 runs (375 atoms): 239 to 517 s each on 16 vCPUs (AMD EPYC, Intel Xeon)."]}